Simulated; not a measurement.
{"material": "amorphous Sr₀.₉La₀.₁O₀.₉N₀.₁ on GaN", "family": "amorphous insulators on GaN and silicon carbide", "design": {"channel": "GaN", "host": "Sr", "guest": "La", "share": 0.1, "nitrogen": 0.1}, "what": "one periodic stack of amorphous Sr₀.₉La₀.₁O₀.₉N₀.₁ and GaN(0001), with two interfaces", "formula": "Ga120La5Sr48H18N127O54", "method": "Quenched from the melt with the learned potential PET-MAD, and partly relaxed in r²SCAN with the channel's inner planes held. The barriers use this stack's line-up, HSE06 edges for the channel, and dielectric-dependent PBE0 edges for the vibrating glass. The channel is two mirrored halves, whose backs are capped with hydrogen and face each other across a gap.", "check_against_measurements": {"summary": "Barriers for holes were compared with 18 photoemission values from three groups, mostly of simple oxides on GaN. A change of insulator within one group's values was 0.63 eV off, against 1.03 eV for predicting no change, but among the metal oxides alone it was hardly better than predicting no change. Barriers for electrons failed the same check (1.6 eV off, no better than no change), and oxynitrides, the interface's own dipole and the other properties are unchecked.", "properties": {"barrier for holes": {"bar": "missed, with an error in a change of 0.63 eV, where 0.5 was allowed and predicting no change gives 1.03", "least_change_taken_as_resolved": "0.65 eV"}}, "failed": {"barrier for electrons": "an error in a change of 1.63 eV, against a bar of 0.50 and 1.60 for predicting no change"}}, "caveats": ["By our own rule, a cell is partly crystallised if its cations' strongest Bragg peak is over half a perfect crystal's. Glassy ones have 0.15 to 0.4 of it, and some lie between.", "The hybrid's gaps of these glasses can miss those of real films by about 2 eV either way. Silica's is 9.9 eV against a measured 8.9 (Afanas'ev and Stesmans, 2000), and MgO's barriers on GaN are 2.3 eV for holes and 0.1 for electrons, against a measured 1.2 and 2.8 (Supardan and colleagues, 2019)."], "caution": "Some of these results are doubtful; see the notes after them.", "quench_ps": 13.8, "partly_crystallised": false, "strongest_bragg_peak_of_the_cations": 0.493, "barriers_ev": {"electrons": null, "holes": null}, "r2scan_gap_at_one_k_point_ev": 0.115, "largest_force_left_ev_angstrom": 0.286, "structure_from_learned_potential": {"lattice_angstrom": [[9.567, 5.524, 0.0], [-9.567, 5.524, 0.0], [0.0, 0.0, 58.211]], "sites_fractional": [["Ga", 0.0127, 0.5058, 0.4834], ["Ga", 0.1666, 0.8646, 0.4806], ["Ga", 0.0201, 0.0038, 0.4803], ["Ga", 0.1839, 0.3395, 0.4812], ["Ga", 0.341, 0.6948, 0.4818], ["Ga", 0.316, 0.1738, 0.485], ["Ga", 0.476, 0.4803, 0.4824], ["Ga", 0.6768, 0.8224, 0.4817], ["Ga", 0.5065, 0.01, 0.4741], ["Ga", 0.6601, 0.3392, 0.485], ["Ga", 0.8393, 0.6635, 0.4852], ["Ga", 0.8365, 0.1622, 0.4839], ["N", 0.1688, 0.6856, 0.4722], ["N", 0.3424, 0.0119, 0.4698], ["N", 0.165, 0.174, 0.4678], ["N", 0.3339, 0.5229, 0.4704], ["N", 0.5168, 0.8453, 0.4706], ["N", 0.4957, 0.3267, 0.4709], ["N", 0.6616, 0.6484, 0.4724], ["N", 0.8413, 0.9982, 0.4724], ["N", 0.6764, 0.1773, 0.4721], ["N", 0.8379, 0.4971, 0.4732], ["N", 0.988, 0.8256, 0.469], ["N", 0.0057, 0.3328, 0.4729], ["Ga", 0.1663, 0.6688, 0.438], ["Ga", 0.3321, 0.0018, 0.4364], ["Ga", 0.167, 0.1675, 0.4359], ["Ga", 0.3337, 0.5026, 0.4372], ["Ga", 0.5018, 0.8321, 0.4365], ["Ga", 0.4993, 0.3315, 0.4379], ["Ga", 0.6664, 0.6624, 0.4383], ["Ga", 0.8351, 0.0001, 0.438], ["Ga", 0.6713, 0.1721, 0.4372], ["Ga", 0.8339, 0.5003, 0.4388], ["Ga", 0.9971, 0.8312, 0.4365], ["Ga", 0.0014, 0.3332, 0.4384], ["N", 0.0, 0.5, 0.4264], ["N", 0.1667, 0.8333, 0.4264], ["N", 0.0, 0.0, 0.4264], ["N", 0.1667, 0.3333, 0.4264], ["N", 0.3333, 0.6667, 0.4264], ["N", 0.3333, 0.1667, 0.4264], ["N", 0.5, 0.5, 0.4264], ["N", 0.6667, 0.8333, 0.4264], ["N", 0.5, 0.0, 0.4264], ["N", 0.6667, 0.3333, 0.4264], ["N", 0.8333, 0.6667, 0.4264], ["N", 0.8333, 0.1667, 0.4264], ["Ga", 0.0, 0.5, 0.3928], ["Ga", 0.1667, 0.8333, 0.3928], ["Ga", 0.0, 0.0, 0.3928], ["Ga", 0.1667, 0.3333, 0.3928], ["Ga", 0.3333, 0.6667, 0.3928], ["Ga", 0.3333, 0.1667, 0.3928], ["Ga", 0.5, 0.5, 0.3928], ["Ga", 0.6667, 0.8333, 0.3928], ["Ga", 0.5, 0.0, 0.3928], ["Ga", 0.6667, 0.3333, 0.3928], ["Ga", 0.8333, 0.6667, 0.3928], ["Ga", 0.8333, 0.1667, 0.3928], ["N", 0.1667, 0.6667, 0.3818], ["N", 0.3333, 1.0, 0.3818], ["N", 0.1667, 0.1667, 0.3818], ["N", 0.3333, 0.5, 0.3818], ["N", 0.5, 0.8333, 0.3818], ["N", 0.5, 0.3333, 0.3818], ["N", 0.6667, 0.6667, 0.3818], ["N", 0.8333, 1.0, 0.3818], ["N", 0.6667, 0.1667, 0.3818], ["N", 0.8333, 0.5, 0.3818], ["N", 0.0, 0.8333, 0.3818], ["N", 1.0, 0.3333, 0.3818], ["Ga", 0.1667, 0.6667, 0.3482], ["Ga", 0.3333, 1.0, 0.3482], ["Ga", 0.1667, 0.1667, 0.3482], ["Ga", 0.3333, 0.5, 0.3482], ["Ga", 0.5, 0.8333, 0.3482], ["Ga", 0.5, 0.3333, 0.3482], ["Ga", 0.6667, 0.6667, 0.3482], ["Ga", 0.8333, 1.0, 0.3482], ["Ga", 0.6667, 0.1667, 0.3482], ["Ga", 0.8333, 0.5, 0.3482], ["Ga", 0.0, 0.8333, 0.3482], ["Ga", 1.0, 0.3333, 0.3482], ["N", 0.0, 0.5, 0.3372], ["N", 0.1667, 0.8333, 0.3372], ["N", 0.0, 0.0, 0.3372], ["N", 0.1667, 0.3333, 0.3372], ["N", 0.3333, 0.6667, 0.3372], ["N", 0.3333, 0.1667, 0.3372], ["N", 0.5, 0.5, 0.3372], ["N", 0.6667, 0.8333, 0.3372], ["N", 0.5, 0.0, 0.3372], ["N", 0.6667, 0.3333, 0.3372], ["N", 0.8333, 0.6667, 0.3372], ["N", 0.8333, 0.1667, 0.3372], ["Ga", 0.0, 0.5, 0.3035], ["Ga", 0.1667, 0.8333, 0.3035], ["Ga", 0.0, 0.0, 0.3035], ["Ga", 0.1667, 0.3333, 0.3035], ["Ga", 0.3333, 0.6667, 0.3035], ["Ga", 0.3333, 0.1667, 0.3035], ["Ga", 0.5, 0.5, 0.3035], ["Ga", 0.6667, 0.8333, 0.3035], ["Ga", 0.5, 0.0, 0.3035], ["Ga", 0.6667, 0.3333, 0.3035], ["Ga", 0.8333, 0.6667, 0.3035], ["Ga", 0.8333, 0.1667, 0.3035], ["N", 0.1667, 0.6667, 0.2925], ["N", 0.3333, 1.0, 0.2925], ["N", 0.1667, 0.1667, 0.2925], ["N", 0.3333, 0.5, 0.2925], ["N", 0.5, 0.8333, 0.2925], ["N", 0.5, 0.3333, 0.2925], ["N", 0.6667, 0.6667, 0.2925], ["N", 0.8333, 1.0, 0.2925], ["N", 0.6667, 0.1667, 0.2925], ["N", 0.8333, 0.5, 0.2925], ["N", 0.0, 0.8333, 0.2925], ["N", 1.0, 0.3333, 0.2925], ["H", 0.3333, 1.0, 0.275], ["H", 0.1667, 0.1667, 0.275], ["H", 0.3333, 0.5, 0.275], ["H", 0.5, 0.8333, 0.275], ["H", 0.6667, 0.6667, 0.275], ["H", 0.6667, 0.1667, 0.275], ["H", 0.8333, 0.5, 0.275], ["H", 0.0, 0.8333, 0.275], ["H", 1.0, 0.3333, 0.275], ["Ga", 0.9955, 0.4978, 0.999], ["Ga", 0.1619, 0.8259, 0.0079], ["Ga", 0.005, 0.9977, 0.9984], ["Ga", 0.1759, 0.3281, 0.9979], ["Ga", 0.3368, 0.6678, 0.9983], ["Ga", 0.3467, 0.1587, 0.0012], ["Ga", 0.514, 0.4979, 0.9996], ["Ga", 0.6669, 0.8406, 0.0063], ["Ga", 0.4976, 0.0275, 0.0002], ["Ga", 0.6615, 0.3488, 0.0007], ["Ga", 0.8083, 0.6413, 0.0004], ["Ga", 0.8297, 0.1692, 0.9974], ["N", 0.1672, 0.6598, 0.0107], ["N", 0.3251, 0.9898, 0.0148], ["N", 0.1727, 0.1601, 0.01], ["N", 0.3424, 0.5027, 0.0089], ["N", 0.4999, 0.8466, 0.0087], ["N", 0.4938, 0.3305, 0.0135], ["N", 0.6639, 0.6734, 0.0126], ["N", 0.8394, 0.0057, 0.0095], ["N", 0.6713, 0.1793, 0.0107], ["N", 0.8373, 0.498, 0.013], ["N", 0.988, 0.8197, 0.0089], ["N", 0.0046, 0.3317, 0.0084], ["Ga", 0.1662, 0.6626, 0.0453], ["Ga", 0.3341, 0.001, 0.0472], ["Ga", 0.1685, 0.1668, 0.044], ["Ga", 0.3347, 0.4995, 0.0436], ["Ga", 0.4973, 0.8348, 0.0448], ["Ga", 0.4995, 0.333, 0.046], ["Ga", 0.6658, 0.6655, 0.046], ["Ga", 0.8365, 0.0037, 0.0448], ["Ga", 0.6685, 0.1694, 0.0444], ["Ga", 0.8342, 0.499, 0.0456], ["Ga", 0.996, 0.8318, 0.045], ["Ga", 0.0008, 0.333, 0.0434], ["N", 0.0, 0.5, 0.0556], ["N", 0.1667, 0.8333, 0.0556], ["N", 0.0, 0.0, 0.0556], ["N", 0.1667, 0.3333, 0.0556], ["N", 0.3333, 0.6667, 0.0556], ["N", 0.3333, 0.1667, 0.0556], ["N", 0.5, 0.5, 0.0556], ["N", 0.6667, 0.8333, 0.0556], ["N", 0.5, 0.0, 0.0556], ["N", 0.6667, 0.3333, 0.0556], ["N", 0.8333, 0.6667, 0.0556], ["N", 0.8333, 0.1667, 0.0556], ["Ga", 0.0, 0.5, 0.0892], ["Ga", 0.1667, 0.8333, 0.0892], ["Ga", 0.0, 0.0, 0.0892], ["Ga", 0.1667, 0.3333, 0.0892], ["Ga", 0.3333, 0.6667, 0.0892], ["Ga", 0.3333, 0.1667, 0.0892], ["Ga", 0.5, 0.5, 0.0892], ["Ga", 0.6667, 0.8333, 0.0892], ["Ga", 0.5, 0.0, 0.0892], ["Ga", 0.6667, 0.3333, 0.0892], ["Ga", 0.8333, 0.6667, 0.0892], ["Ga", 0.8333, 0.1667, 0.0892], ["N", 0.1667, 0.6667, 0.1002], ["N", 0.3333, 1.0, 0.1002], ["N", 0.1667, 0.1667, 0.1002], ["N", 0.3333, 0.5, 0.1002], ["N", 0.5, 0.8333, 0.1002], ["N", 0.5, 0.3333, 0.1002], ["N", 0.6667, 0.6667, 0.1002], ["N", 0.8333, 1.0, 0.1002], ["N", 0.6667, 0.1667, 0.1002], ["N", 0.8333, 0.5, 0.1002], ["N", 0.0, 0.8333, 0.1002], ["N", 1.0, 0.3333, 0.1002], ["Ga", 0.1667, 0.6667, 0.1339], ["Ga", 0.3333, 1.0, 0.1339], ["Ga", 0.1667, 0.1667, 0.1339], ["Ga", 0.3333, 0.5, 0.1339], ["Ga", 0.5, 0.8333, 0.1339], ["Ga", 0.5, 0.3333, 0.1339], ["Ga", 0.6667, 0.6667, 0.1339], ["Ga", 0.8333, 1.0, 0.1339], ["Ga", 0.6667, 0.1667, 0.1339], ["Ga", 0.8333, 0.5, 0.1339], ["Ga", 0.0, 0.8333, 0.1339], ["Ga", 1.0, 0.3333, 0.1339], ["N", 0.0, 0.5, 0.1448], ["N", 0.1667, 0.8333, 0.1448], ["N", 0.0, 0.0, 0.1448], ["N", 0.1667, 0.3333, 0.1448], ["N", 0.3333, 0.6667, 0.1448], ["N", 0.3333, 0.1667, 0.1448], ["N", 0.5, 0.5, 0.1448], ["N", 0.6667, 0.8333, 0.1448], ["N", 0.5, 0.0, 0.1448], ["N", 0.6667, 0.3333, 0.1448], ["N", 0.8333, 0.6667, 0.1448], ["N", 0.8333, 0.1667, 0.1448], ["Ga", 0.0, 0.5, 0.1785], ["Ga", 0.1667, 0.8333, 0.1785], ["Ga", 0.0, 0.0, 0.1785], ["Ga", 0.1667, 0.3333, 0.1785], ["Ga", 0.3333, 0.6667, 0.1785], ["Ga", 0.3333, 0.1667, 0.1785], ["Ga", 0.5, 0.5, 0.1785], ["Ga", 0.6667, 0.8333, 0.1785], ["Ga", 0.5, 0.0, 0.1785], ["Ga", 0.6667, 0.3333, 0.1785], ["Ga", 0.8333, 0.6667, 0.1785], ["Ga", 0.8333, 0.1667, 0.1785], ["N", 0.1667, 0.6667, 0.1895], ["N", 0.3333, 1.0, 0.1895], ["N", 0.1667, 0.1667, 0.1895], ["N", 0.3333, 0.5, 0.1895], ["N", 0.5, 0.8333, 0.1895], ["N", 0.5, 0.3333, 0.1895], ["N", 0.6667, 0.6667, 0.1895], ["N", 0.8333, 1.0, 0.1895], ["N", 0.6667, 0.1667, 0.1895], ["N", 0.8333, 0.5, 0.1895], ["N", 0.0, 0.8333, 0.1895], ["N", 1.0, 0.3333, 0.1895], ["H", 0.3333, 1.0, 0.207], ["H", 0.1667, 0.1667, 0.207], ["H", 0.3333, 0.5, 0.207], ["H", 0.5, 0.8333, 0.207], ["H", 0.6667, 0.6667, 0.207], ["H", 0.6667, 0.1667, 0.207], ["H", 0.8333, 0.5, 0.207], ["H", 0.0, 0.8333, 0.207], ["H", 1.0, 0.3333, 0.207], ["O", 0.7873, 0.1474, 0.966], ["Sr", 0.1783, 0.9801, 0.6884], ["Sr", 0.2785, 0.628, 0.6312], ["O", 0.0216, 0.9848, 0.967], ["Sr", 0.3599, 0.5003, 0.7066], ["O", 0.7082, 0.5195, 0.58], ["Sr", 0.6007, 0.5674, 0.9379], ["N", 0.524, 0.6924, 0.6143], ["Sr", 0.8292, 0.0909, 0.5701], ["O", 0.36, 0.8902, 0.6185], ["O", 0.6418, 0.9123, 0.6651], ["O", 0.9767, 0.2141, 0.6575], ["O", 0.3315, 0.6837, 0.9666], ["La", 0.5954, 0.9259, 0.5284], ["Sr", 0.119, 0.0728, 0.5938], ["O", 0.2867, 0.6622, 0.7167], ["O", 0.5631, 0.0127, 0.5637], ["N", 0.667, 0.5001, 0.9774], ["Sr", 0.3784, 0.1744, 0.7347], ["O", 0.7951, 0.13, 0.5156], ["O", 0.1854, 0.3677, 0.614], ["Sr", 0.8312, 0.0765, 0.6876], ["O", 0.5903, 0.5632, 0.6973], ["Sr", 0.9906, 0.7581, 0.9538], ["O", 0.3805, 0.8403, 0.8669], ["N", 0.1597, 0.0031, 0.5038], ["O", 0.0553, 0.507, 0.5146], ["O", 0.0161, 0.4399, 0.8646], ["Sr", 0.6408, 0.2658, 0.5822], ["Sr", 0.1429, 0.7505, 0.5296], ["O", 0.3197, 0.5462, 0.6676], ["O", 0.9418, 0.9507, 0.6867], ["Sr", 0.5551, 0.3467, 0.6861], ["O", 0.2519, 0.0098, 0.7624], ["O", 0.0064, 0.8265, 0.6006], ["O", 0.3847, 0.1824, 0.5909], ["O", 0.8802, 0.6834, 0.517], ["Sr", 0.1082, 0.0111, 0.8576], ["O", 0.8909, 0.3415, 0.5734], ["La", 0.4138, 0.9058, 0.9516], ["O", 0.8157, 0.4657, 0.677], ["O", 0.7144, 0.8428, 0.5591], ["La", 0.939, 0.2851, 0.6237], ["O", 0.1472, 0.9327, 0.5545], ["Sr", 0.8952, 0.2271, 0.8441], ["O", 0.6866, 0.185, 0.8634], ["Sr", 0.7658, 0.7573, 0.5964], ["Sr", 0.2332, 0.2985, 0.6563], ["O", 0.5187, 0.3812, 0.6458], ["Sr", 0.3956, 0.6582, 0.8933], ["Sr", 0.8288, 0.7771, 0.893], ["Sr", 0.9278, 0.9606, 0.6454], ["Sr", 0.0827, 0.587, 0.6895], ["Sr", 0.8088, 0.4003, 0.8873], ["O", 0.0054, 0.5368, 0.624], ["Sr", 0.1173, 0.8079, 0.6344], ["O", 0.2, 0.3163, 0.967], ["Sr", 0.466, 0.7352, 0.5757], ["N", 0.8943, 0.0386, 0.8982], ["Sr", 0.4228, 0.1357, 0.6304], ["O", 0.9166, 0.3594, 0.9204], ["O", 0.9711, 0.5133, 0.9673], ["O", 0.0718, 0.1728, 0.5592], ["Sr", 0.859, 0.0061, 0.942], ["Sr", 0.8395, 0.7038, 0.6937], ["O", 0.0451, 0.7947, 0.8772], ["O", 0.3126, 0.2521, 0.7002], ["Sr", 0.6342, 0.9808, 0.8841], ["Sr", 0.9392, 0.9104, 0.5342], ["O", 0.2185, 0.7923, 0.6687], ["Sr", 0.6424, 0.5659, 0.5378], ["La", 0.7756, 0.4814, 0.6402], ["Sr", 0.4491, 0.3639, 0.8931], ["O", 0.2085, 0.9307, 0.8294], ["O", 0.6926, 0.233, 0.6225], ["Sr", 0.2494, 0.1394, 0.9517], ["O", 0.5827, 0.6216, 0.8918], ["N", 0.3255, 0.3486, 0.5054], ["Sr", 0.1448, 0.4088, 0.5747], ["O", 0.2212, 0.9051, 0.938], ["O", 0.3965, 0.5026, 0.5607], ["Sr", 0.5743, 0.6522, 0.6563], ["O", 0.6752, 0.7942, 0.513], ["Sr", 0.272, 0.9151, 0.8978], ["N", 0.4407, 0.1143, 0.9744], ["O", 0.3314, 0.129, 0.8761], ["Sr", 0.1428, 0.7027, 0.8501], ["O", 0.4738, 0.8785, 0.9159], ["O", 0.1829, 0.0583, 0.6438], ["Sr", 0.4491, 0.4374, 0.5996], ["Sr", 0.2719, 0.1774, 0.5403], ["Sr", 0.606, 0.9528, 0.6256], ["Sr", 0.3165, 0.9283, 0.5791], ["Sr", 0.2323, 0.8146, 0.7371], ["O", 0.05, 0.7505, 0.7124], ["Sr", 0.1538, 0.4725, 0.9475], ["O", 0.6417, 0.3894, 0.9191], ["O", 0.2855, 0.4314, 0.9122], ["Sr", 0.0596, 0.3097, 0.8955], ["Sr", 0.9735, 0.6054, 0.5842], ["Sr", 0.2773, 0.5181, 0.5267], ["Sr", 0.8417, 0.3524, 0.5314], ["La", 0.7611, 0.3348, 0.9486], ["O", 0.3976, 0.0174, 0.7119], ["O", 0.3668, 0.7528, 0.5133], ["N", 0.9022, 0.0655, 0.8762], ["O", 0.8137, 0.7695, 0.9332], ["Sr", 0.141, 0.989, 0.7946], ["O", 0.8215, 0.7049, 0.6471], ["O", 0.8635, 0.0484, 0.6094], ["Sr", 0.424, 0.8444, 0.6878], ["O", 0.6427, 0.3545, 0.5166], ["O", 0.2079, 0.6639, 0.5662], ["Sr", 0.4421, 0.0605, 0.8466]]}, "structure_after_r2scan": {"lattice_angstrom": [[9.567, 5.524, 0.0], [-9.567, 5.524, 0.0], [0.0, 0.0, 58.211]], "sites_fractional": [["Ga", 0.0069, 0.4996, 0.4834], ["Ga", 0.164, 0.8624, 0.481], ["Ga", 0.0171, 0.0006, 0.4806], ["Ga", 0.1814, 0.3366, 0.4812], ["Ga", 0.3374, 0.6878, 0.4819], ["Ga", 0.3127, 0.1718, 0.4854], ["Ga", 0.4725, 0.4768, 0.4827], ["Ga", 0.675, 0.8208, 0.4818], ["Ga", 0.5043, 0.007, 0.4742], ["Ga", 0.6575, 0.3351, 0.4847], ["Ga", 0.8357, 0.6591, 0.4851], ["Ga", 0.8317, 0.1576, 0.4837], ["N", 0.1658, 0.6816, 0.4726], ["N", 0.34, 0.0092, 0.47], ["N", 0.1627, 0.1709, 0.4678], ["N", 0.3315, 0.5187, 0.4702], ["N", 0.5131, 0.8413, 0.4709], ["N", 0.4934, 0.3246, 0.4709], ["N", 0.6591, 0.6464, 0.4725], ["N", 0.8389, 0.9954, 0.4722], ["N", 0.6735, 0.1742, 0.4716], ["N", 0.8348, 0.4938, 0.4728], ["N", 0.9855, 0.8226, 0.4691], ["N", 0.0023, 0.3284, 0.4728], ["Ga", 0.1657, 0.6685, 0.4384], ["Ga", 0.3318, 0.0018, 0.4367], ["Ga", 0.167, 0.1673, 0.436], ["Ga", 0.3335, 0.5021, 0.4372], ["Ga", 0.5015, 0.8317, 0.4368], ["Ga", 0.499, 0.3314, 0.438], ["Ga", 0.6661, 0.6618, 0.4385], ["Ga", 0.8351, 0.9999, 0.4381], ["Ga", 0.671, 0.1718, 0.4373], ["Ga", 0.8335, 0.4999, 0.4388], ["Ga", 0.9969, 0.831, 0.4367], ["Ga", 0.0011, 0.3325, 0.4385], ["N", 0.0, 0.5, 0.4264], ["N", 0.1667, 0.8333, 0.4264], ["N", 0.0, 0.0, 0.4264], ["N", 0.1667, 0.3333, 0.4264], ["N", 0.3333, 0.6667, 0.4264], ["N", 0.3333, 0.1667, 0.4264], ["N", 0.5, 0.5, 0.4264], ["N", 0.6667, 0.8333, 0.4264], ["N", 0.5, 0.0, 0.4264], ["N", 0.6667, 0.3333, 0.4264], ["N", 0.8333, 0.6667, 0.4264], ["N", 0.8333, 0.1667, 0.4264], ["Ga", 0.0, 0.5, 0.3928], ["Ga", 0.1667, 0.8333, 0.3928], ["Ga", 0.0, 0.0, 0.3928], ["Ga", 0.1667, 0.3333, 0.3928], ["Ga", 0.3333, 0.6667, 0.3928], ["Ga", 0.3333, 0.1667, 0.3928], ["Ga", 0.5, 0.5, 0.3928], ["Ga", 0.6667, 0.8333, 0.3928], ["Ga", 0.5, 0.0, 0.3928], ["Ga", 0.6667, 0.3333, 0.3928], ["Ga", 0.8333, 0.6667, 0.3928], ["Ga", 0.8333, 0.1667, 0.3928], ["N", 0.1667, 0.6667, 0.3818], ["N", 0.3333, 1.0, 0.3818], ["N", 0.1667, 0.1667, 0.3818], ["N", 0.3333, 0.5, 0.3818], ["N", 0.5, 0.8333, 0.3818], ["N", 0.5, 0.3333, 0.3818], ["N", 0.6667, 0.6667, 0.3818], ["N", 0.8333, 1.0, 0.3818], ["N", 0.6667, 0.1667, 0.3818], ["N", 0.8333, 0.5, 0.3818], ["N", 0.0, 0.8333, 0.3818], ["N", 1.0, 0.3333, 0.3818], ["Ga", 0.1667, 0.6667, 0.3482], ["Ga", 0.3333, 1.0, 0.3482], ["Ga", 0.1667, 0.1667, 0.3482], ["Ga", 0.3333, 0.5, 0.3482], ["Ga", 0.5, 0.8333, 0.3482], ["Ga", 0.5, 0.3333, 0.3482], ["Ga", 0.6667, 0.6667, 0.3482], ["Ga", 0.8333, 1.0, 0.3482], ["Ga", 0.6667, 0.1667, 0.3482], ["Ga", 0.8333, 0.5, 0.3482], ["Ga", 0.0, 0.8333, 0.3482], ["Ga", 1.0, 0.3333, 0.3482], ["N", 0.0, 0.5, 0.3372], ["N", 0.1667, 0.8333, 0.3372], ["N", 0.0, 0.0, 0.3372], ["N", 0.1667, 0.3333, 0.3372], ["N", 0.3333, 0.6667, 0.3372], ["N", 0.3333, 0.1667, 0.3372], ["N", 0.5, 0.5, 0.3372], ["N", 0.6667, 0.8333, 0.3372], ["N", 0.5, 0.0, 0.3372], ["N", 0.6667, 0.3333, 0.3372], ["N", 0.8333, 0.6667, 0.3372], ["N", 0.8333, 0.1667, 0.3372], ["Ga", 0.0, 0.5, 0.3035], ["Ga", 0.1667, 0.8333, 0.3035], ["Ga", 0.0, 0.0, 0.3035], ["Ga", 0.1667, 0.3333, 0.3035], ["Ga", 0.3333, 0.6667, 0.3035], ["Ga", 0.3333, 0.1667, 0.3035], ["Ga", 0.5, 0.5, 0.3035], ["Ga", 0.6667, 0.8333, 0.3035], ["Ga", 0.5, 0.0, 0.3035], ["Ga", 0.6667, 0.3333, 0.3035], ["Ga", 0.8333, 0.6667, 0.3035], ["Ga", 0.8333, 0.1667, 0.3035], ["N", 0.1667, 0.6667, 0.2925], ["N", 0.3333, 1.0, 0.2925], ["N", 0.1667, 0.1667, 0.2925], ["N", 0.3333, 0.5, 0.2925], ["N", 0.5, 0.8333, 0.2925], ["N", 0.5, 0.3333, 0.2925], ["N", 0.6667, 0.6667, 0.2925], ["N", 0.8333, 1.0, 0.2925], ["N", 0.6667, 0.1667, 0.2925], ["N", 0.8333, 0.5, 0.2925], ["N", 0.0, 0.8333, 0.2925], ["N", 1.0, 0.3333, 0.2925], ["H", 0.3333, 1.0, 0.275], ["H", 0.1667, 0.1667, 0.275], ["H", 0.3333, 0.5, 0.275], ["H", 0.5, 0.8333, 0.275], ["H", 0.6667, 0.6667, 0.275], ["H", 0.6667, 0.1667, 0.275], ["H", 0.8333, 0.5, 0.275], ["H", 0.0, 0.8333, 0.275], ["H", 1.0, 0.3333, 0.275], ["Ga", 0.9956, 0.4994, 0.999], ["Ga", 0.1624, 0.8269, 0.008], ["Ga", 0.0, 0.9975, 0.9985], ["Ga", 0.1782, 0.329, 0.9979], ["Ga", 0.3375, 0.6701, 0.9984], ["Ga", 0.3479, 0.1576, 0.0013], ["Ga", 0.516, 0.5018, 0.0002], ["Ga", 0.6641, 0.8348, 0.9948], ["Ga", 0.4976, 0.0218, 0.0006], ["Ga", 0.6629, 0.3498, 0.0012], ["Ga", 0.8061, 0.6419, 0.0008], ["Ga", 0.8316, 0.1689, 0.9975], ["N", 0.1661, 0.6605, 0.011], ["N", 0.3254, 0.9902, 0.0151], ["N", 0.1732, 0.1598, 0.0099], ["N", 0.3418, 0.5032, 0.0091], ["N", 0.4996, 0.8456, 0.0089], ["N", 0.4937, 0.3307, 0.0133], ["N", 0.664, 0.6753, 0.0125], ["N", 0.8358, 0.004, 0.0093], ["N", 0.6716, 0.1802, 0.0105], ["N", 0.8379, 0.499, 0.0133], ["N", 0.9887, 0.8207, 0.0091], ["N", 0.0069, 0.334, 0.0086], ["Ga", 0.1668, 0.6626, 0.0451], ["Ga", 0.3347, 0.0009, 0.0472], ["Ga", 0.1677, 0.166, 0.0437], ["Ga", 0.335, 0.5002, 0.0435], ["Ga", 0.5005, 0.8352, 0.0432], ["Ga", 0.4994, 0.3336, 0.0459], ["Ga", 0.6656, 0.6684, 0.045], ["Ga", 0.8325, 0.0003, 0.0432], ["Ga", 0.6687, 0.1692, 0.0442], ["Ga", 0.8343, 0.4998, 0.0456], ["Ga", 0.9951, 0.8319, 0.0447], ["Ga", 0.0007, 0.3325, 0.0431], ["N", 0.0, 0.5, 0.0556], ["N", 0.1667, 0.8333, 0.0556], ["N", 0.0, 0.0, 0.0556], ["N", 0.1667, 0.3333, 0.0556], ["N", 0.3333, 0.6667, 0.0556], ["N", 0.3333, 0.1667, 0.0556], ["N", 0.5, 0.5, 0.0556], ["N", 0.6667, 0.8333, 0.0556], ["N", 0.5, 0.0, 0.0556], ["N", 0.6667, 0.3333, 0.0556], ["N", 0.8333, 0.6667, 0.0556], ["N", 0.8333, 0.1667, 0.0556], ["Ga", 0.0, 0.5, 0.0892], ["Ga", 0.1667, 0.8333, 0.0892], ["Ga", 0.0, 0.0, 0.0892], ["Ga", 0.1667, 0.3333, 0.0892], ["Ga", 0.3333, 0.6667, 0.0892], ["Ga", 0.3333, 0.1667, 0.0892], ["Ga", 0.5, 0.5, 0.0892], ["Ga", 0.6667, 0.8333, 0.0892], ["Ga", 0.5, 0.0, 0.0892], ["Ga", 0.6667, 0.3333, 0.0892], ["Ga", 0.8333, 0.6667, 0.0892], ["Ga", 0.8333, 0.1667, 0.0892], ["N", 0.1667, 0.6667, 0.1002], ["N", 0.3333, 1.0, 0.1002], ["N", 0.1667, 0.1667, 0.1002], ["N", 0.3333, 0.5, 0.1002], ["N", 0.5, 0.8333, 0.1002], ["N", 0.5, 0.3333, 0.1002], ["N", 0.6667, 0.6667, 0.1002], ["N", 0.8333, 1.0, 0.1002], ["N", 0.6667, 0.1667, 0.1002], ["N", 0.8333, 0.5, 0.1002], ["N", 0.0, 0.8333, 0.1002], ["N", 1.0, 0.3333, 0.1002], ["Ga", 0.1667, 0.6667, 0.1339], ["Ga", 0.3333, 1.0, 0.1339], ["Ga", 0.1667, 0.1667, 0.1339], ["Ga", 0.3333, 0.5, 0.1339], ["Ga", 0.5, 0.8333, 0.1339], ["Ga", 0.5, 0.3333, 0.1339], ["Ga", 0.6667, 0.6667, 0.1339], ["Ga", 0.8333, 1.0, 0.1339], ["Ga", 0.6667, 0.1667, 0.1339], ["Ga", 0.8333, 0.5, 0.1339], ["Ga", 0.0, 0.8333, 0.1339], ["Ga", 1.0, 0.3333, 0.1339], ["N", 0.0, 0.5, 0.1448], ["N", 0.1667, 0.8333, 0.1448], ["N", 0.0, 0.0, 0.1448], ["N", 0.1667, 0.3333, 0.1448], ["N", 0.3333, 0.6667, 0.1448], ["N", 0.3333, 0.1667, 0.1448], ["N", 0.5, 0.5, 0.1448], ["N", 0.6667, 0.8333, 0.1448], ["N", 0.5, 0.0, 0.1448], ["N", 0.6667, 0.3333, 0.1448], ["N", 0.8333, 0.6667, 0.1448], ["N", 0.8333, 0.1667, 0.1448], ["Ga", 0.0, 0.5, 0.1785], ["Ga", 0.1667, 0.8333, 0.1785], ["Ga", 0.0, 0.0, 0.1785], ["Ga", 0.1667, 0.3333, 0.1785], ["Ga", 0.3333, 0.6667, 0.1785], ["Ga", 0.3333, 0.1667, 0.1785], ["Ga", 0.5, 0.5, 0.1785], ["Ga", 0.6667, 0.8333, 0.1785], ["Ga", 0.5, 0.0, 0.1785], ["Ga", 0.6667, 0.3333, 0.1785], ["Ga", 0.8333, 0.6667, 0.1785], ["Ga", 0.8333, 0.1667, 0.1785], ["N", 0.1667, 0.6667, 0.1895], ["N", 0.3333, 1.0, 0.1895], ["N", 0.1667, 0.1667, 0.1895], ["N", 0.3333, 0.5, 0.1895], ["N", 0.5, 0.8333, 0.1895], ["N", 0.5, 0.3333, 0.1895], ["N", 0.6667, 0.6667, 0.1895], ["N", 0.8333, 1.0, 0.1895], ["N", 0.6667, 0.1667, 0.1895], ["N", 0.8333, 0.5, 0.1895], ["N", 0.0, 0.8333, 0.1895], ["N", 1.0, 0.3333, 0.1895], ["H", 0.3333, 1.0, 0.207], ["H", 0.1667, 0.1667, 0.207], ["H", 0.3333, 0.5, 0.207], ["H", 0.5, 0.8333, 0.207], ["H", 0.6667, 0.6667, 0.207], ["H", 0.6667, 0.1667, 0.207], ["H", 0.8333, 0.5, 0.207], ["H", 0.0, 0.8333, 0.207], ["H", 1.0, 0.3333, 0.207], ["O", 0.8083, 0.1714, 0.9657], ["Sr", 0.1518, 0.932, 0.6898], ["Sr", 0.2564, 0.5853, 0.6323], ["O", 0.0198, 0.9849, 0.9671], ["Sr", 0.3327, 0.4551, 0.7074], ["O", 0.6915, 0.4795, 0.5808], ["Sr", 0.6008, 0.5802, 0.9407], ["N", 0.5025, 0.6512, 0.6149], ["Sr", 0.8077, 0.048, 0.5721], ["O", 0.3384, 0.8478, 0.62], ["O", 0.6172, 0.8679, 0.6663], ["O", 0.9539, 0.169, 0.6596], ["O", 0.312, 0.6763, 0.9669], ["La", 0.5826, 0.9116, 0.5284], ["Sr", 0.1047, 0.0376, 0.5947], ["O", 0.2578, 0.6161, 0.7175], ["O", 0.5469, 0.9741, 0.5654], ["N", 0.6702, 0.4977, 0.9774], ["Sr", 0.354, 0.129, 0.7355], ["O", 0.7799, 0.1184, 0.5148], ["O", 0.1631, 0.3211, 0.6151], ["Sr", 0.8044, 0.0294, 0.6892], ["O", 0.5634, 0.5195, 0.698], ["Sr", 0.9878, 0.7569, 0.954], ["O", 0.3632, 0.8501, 0.8663], ["N", 0.1551, 0.9993, 0.5037], ["O", 0.0427, 0.4913, 0.5144], ["O", 0.9933, 0.4523, 0.8638], ["Sr", 0.6209, 0.2242, 0.5836], ["Sr", 0.1315, 0.7332, 0.5293], ["O", 0.3007, 0.5057, 0.6684], ["O", 0.913, 0.9009, 0.6879], ["Sr", 0.5294, 0.3035, 0.687], ["O", 0.2266, 0.9682, 0.7633], ["O", 0.0043, 0.7887, 0.5987], ["O", 0.3682, 0.1447, 0.5929], ["O", 0.8744, 0.6726, 0.5167], ["Sr", 0.0866, 0.0195, 0.8583], ["O", 0.8721, 0.3008, 0.5741], ["La", 0.4066, 0.8968, 0.9515], ["O", 0.7886, 0.4268, 0.679], ["O", 0.7035, 0.7992, 0.561], ["La", 0.918, 0.2408, 0.6256], ["O", 0.1511, 0.9199, 0.5536], ["Sr", 0.8673, 0.2448, 0.843], ["O", 0.6628, 0.2024, 0.8632], ["Sr", 0.7558, 0.7163, 0.5987], ["Sr", 0.2119, 0.2555, 0.6572], ["O", 0.4968, 0.3395, 0.6467], ["Sr", 0.3867, 0.6644, 0.8926], ["Sr", 0.8089, 0.7805, 0.8922], ["Sr", 0.9064, 0.9209, 0.6471], ["Sr", 0.0537, 0.542, 0.6913], ["Sr", 0.7876, 0.4148, 0.8878], ["O", 0.9834, 0.4922, 0.6247], ["Sr", 0.0931, 0.765, 0.6349], ["O", 0.2083, 0.3193, 0.967], ["Sr", 0.4563, 0.7006, 0.5762], ["N", 0.8742, 0.0412, 0.8938], ["Sr", 0.4012, 0.092, 0.6319], ["O", 0.9019, 0.3719, 0.9192], ["O", 0.9683, 0.5163, 0.9676], ["O", 0.0514, 0.1352, 0.5601], ["Sr", 0.8458, 0.9972, 0.9445], ["Sr", 0.8127, 0.6577, 0.6963], ["O", 0.0259, 0.8009, 0.8772], ["O", 0.2884, 0.2083, 0.7012], ["Sr", 0.6151, 0.9945, 0.883], ["Sr", 0.9334, 0.8952, 0.5353], ["O", 0.1865, 0.7449, 0.67], ["Sr", 0.6349, 0.5473, 0.5395], ["La", 0.7538, 0.437, 0.6415], ["Sr", 0.4285, 0.3648, 0.8953], ["O", 0.1828, 0.9353, 0.8299], ["O", 0.6713, 0.1898, 0.6235], ["Sr", 0.2498, 0.1361, 0.9523], ["O", 0.5679, 0.6155, 0.8913], ["N", 0.3211, 0.3444, 0.5053], ["Sr", 0.1266, 0.3677, 0.576], ["O", 0.2154, 0.9041, 0.9383], ["O", 0.3761, 0.4617, 0.5616], ["Sr", 0.5535, 0.6102, 0.6571], ["O", 0.6777, 0.7964, 0.5131], ["Sr", 0.2531, 0.9162, 0.898], ["N", 0.4381, 0.1061, 0.9746], ["O", 0.3079, 0.1314, 0.8769], ["Sr", 0.1223, 0.7095, 0.8504], ["O", 0.461, 0.8812, 0.915], ["O", 0.1592, 0.0142, 0.6448], ["Sr", 0.4315, 0.3984, 0.6008], ["Sr", 0.2643, 0.1631, 0.541], ["Sr", 0.5837, 0.9098, 0.6268], ["Sr", 0.2918, 0.8862, 0.5803], ["Sr", 0.2071, 0.7688, 0.739], ["O", 0.0225, 0.705, 0.7144], ["Sr", 0.1418, 0.4633, 0.9478], ["O", 0.6209, 0.3877, 0.9206], ["O", 0.2638, 0.441, 0.9109], ["Sr", 0.0409, 0.3207, 0.894], ["Sr", 0.955, 0.5576, 0.5851], ["Sr", 0.2617, 0.5043, 0.5286], ["Sr", 0.8316, 0.3344, 0.5325], ["La", 0.7541, 0.3399, 0.9491], ["O", 0.3676, 0.9673, 0.7131], ["O", 0.3591, 0.7373, 0.5136], ["N", 0.8769, 0.0878, 0.8735], ["O", 0.8176, 0.7701, 0.9315], ["Sr", 0.1088, 0.9634, 0.794], ["O", 0.7999, 0.664, 0.6441], ["O", 0.8454, 0.0061, 0.611], ["Sr", 0.3938, 0.7944, 0.6887], ["O", 0.6382, 0.3431, 0.5162], ["O", 0.1906, 0.6249, 0.5651], ["Sr", 0.4176, 0.0702, 0.8467]]}, "definitions": "The barrier for holes is the channel's valence edge less the insulator's, and that for electrons is the insulator's conduction edge less the channel's. By our own rule, the glass's valence edge passes over one filled level for every 20 anions, which in oxides usually puts it 0.2 to 0.7 eV under the highest, and with nitrogen can put it further. Its conduction edge passes over up to as many empty levels that are spread over fewer than ten atoms.", "notes_on_the_results": {"known_limit": "Against 12 measured cases on GaN and SiC, ten of this method's conduction edges were within about 0.8 eV, as often high as low. MgO's was about 3 eV too low, and that of an oxide of Al and Ti 1.5 eV too high. So a change in the barrier for electrons between insulators was no better than predicting none. ", "why_null": "Most of this design's stacks have no gap, so charge can cross their interfaces and pin the line-up. The mean barriers are left null, as are those of each stack with no gap."}, "run_times": ["r²SCAN and HSE06 on the channel's crystal (4 atoms): 11 s on 16 vCPUs (Intel Xeon).", "melt, quench and vibrations of the glass with PET-MAD, 6 runs (100 atoms): 1,934 to 2,288 s each on 4 vCPUs (AMD EPYC).", "r²SCAN relaxation of the glass in the DFT code, 5 runs (100 atoms): 324 to 1,024 s each on 16 vCPUs (Intel Xeon).", "levels of the glass in the DFT code, once with HSE06 and twice with dielectric-dependent PBE0, 5 runs (100 atoms): 386 to 918 s each on 16 vCPUs (AMD EPYC, Intel Xeon).", "r²SCAN relaxation of the glass in the DFT code, with no result: 416 s on 16 vCPUs (Intel Xeon).", "melt and quench of the insulator on the channel with PET-MAD, 10 runs (282 atoms): 1,348 to 2,188 s each on 16 vCPUs (AMD EPYC).", "r²SCAN relaxation of the stack in the DFT code, 10 runs (372 atoms): 575 to 3,133 s each on 16 vCPUs (Intel Xeon)."]}